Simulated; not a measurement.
{"formula": "BaCa4Cu2N4", "space_group": "P4/ncc", "property": "band gap", "method": {"name": "HSE06, without phonons or spin–orbit coupling, but for the values that name the coupling", "program": "dft", "known_error": "In our tests on 80 compounds of Cu or Ag, HSE06 missed the measured gap by 0.35 eV on average, and was usually too narrow."}, "notes": ["HSE06's band edges were sought on its k-mesh, at points where the ground state's bands lie at or near their edges, and where its own levels pointed to a narrower gap. So a place that symmetry doesn't fix is usually taken from those bands, and is only rough.", "Coordinates of k are in the reciprocal axes of the conventional cell."], "values": {"band_gap_eV": 1.16, "gap_type": "indirect", "valence_top_at": "near k = (0.33, 0, 0)", "conduction_bottom_at": "Γ", "least_direct_gap_eV": 1.21, "least_direct_gap_at": "Γ", "band_gap_with_spin_orbit_eV": 1.16}, "structure": {"origin_choice": 2, "cell": {"a": 8.228, "c": 12.42}, "sites": [["Ba", "4c", 0.25, 0.25, 0.1555], ["Ca", "16g", 0.0839, 0.6306, 0.0877], ["Cu", "8f", 0.097, 0.903, 0.25], ["N", "16g", 0.0693, 0.6245, 0.8963]], "relaxed_in": "r²SCAN", "starting_structure": "a measured one from the Crystallography Open Database"}, "ground_state": {"method": "r²SCAN", "program": "dft", "energy_above_hull_meV_per_atom": 0, "band_gap_eV": 0.44, "magnetic_order": "none"}, "notes_on_the_results": {"notes": ["At their nearest, the two edges' k-points lie 0.25 Å⁻¹ apart.", "Spin–orbit coupling doesn't change the gap in r²SCAN on this structure, and so is taken not to change HSE06's."]}, "run_times": {"this_property": ["HSE06 single point with band energies (44 atoms, 18 k-points, bands at 4 k-points): 2.1 min on 32 vCPUs (Intel Xeon).", "r²SCAN+SOC single point with band energies (44 atoms, 36 k-points, with a search for the band edges over many further k-points): 89 s on 16 vCPUs (AMD EPYC).", "Together these used 90 vCPU-minutes.", "Of these, the runs added for a study of the band edges with spin–orbit coupling (methods run: r²SCAN+SOC) used 24 vCPU-minutes.", "A calculation may also rest on runs that weren't added for it."]}}